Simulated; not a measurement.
{"formula": "YNi2Ga3", "space_group": "P6/mmm", "property": "Bader charges", "method": {"name": "r²SCAN, with Bader's analysis of the density", "program": "our DFT code", "known_error": "In our tests on over 100 crystals, our DFT code's and VASP's mean charges of an element differed by 0.01 e in the median, and by about 0.3 e at most, in perchlorates, where our DFT code's match a calculation with all the electrons."}, "notes": ["Sites are numbered by element in the order of the structure's list, and are given only where an element's atoms differ by 0.05 e or more.", "A Bader charge is not an oxidation state: in a salt it's usually smaller, and in an alloy it also counts how the atoms share the space.", "Our own script averages the atoms' charges, and gives any maximum of the density on a bond between two like atoms of a non-metal or metalloid to those atoms.", "Electrons between the atoms, as in an electride, count as an atom's unless the density has a maximum there."], "values": {"mean_charges_e": {"Y": 1.69, "Ni": -0.66, "Ga": -0.13}, "charges_of_unlike_sites_e": {"Y1": 1.66, "Y2": 1.71}, "mean_basin_volumes_Å3": {"Y": 15.3, "Ni": 14.7, "Ga": 16.0}}, "structure": {"cell": {"a": 8.934, "c": 4.024}, "sites": [["Y", "1a", 0, 0, 0], ["Y", "2d", "1/3", "2/3", 0.5], ["Ni", "6l", 0.1827, 0.3654, 0], ["Ga", "3f", 0.5, 0, 0], ["Ga", "6k", 0.2921, 0, 0.5]], "relaxed_in": "r²SCAN", "starting_structure": "a calculated one from the Open Quantum Materials Database"}, "ground_state": {"method": "r²SCAN", "program": "our DFT code", "energy_above_hull_meV_per_atom": 8, "magnetic_order": "none"}, "run_times": {"this_property": ["Our DFT code, r²SCAN single point with Bader charges (18 atoms, 432 k-points): 37 s on 4 vCPUs (AMD EPYC)."]}}